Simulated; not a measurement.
{"formula": "CsSr2OsO5", "space_group": "Immm", "property": "Bader charges", "method": {"name": "r²SCAN, with Bader's analysis of the density", "program": "our DFT code", "known_error": "In our tests on over 100 crystals, our DFT code's and VASP's mean charges of an element differed by 0.01 e in the median, and by about 0.3 e at most, in perchlorates, where our DFT code's match a calculation with all the electrons."}, "notes": ["Sites are numbered by element in the order of the structure's list, and are given only where an element's atoms differ by 0.05 e or more.", "A Bader charge is not an oxidation state: in a salt it's usually smaller, and in an alloy it also counts how the atoms share the space.", "Our own script averages the atoms' charges, and gives any maximum of the density on a bond between two like atoms of a non-metal or metalloid to those atoms.", "The values leave out spin–orbit coupling.", "The remaining notes are on the crystal's structure and ground state.", "With spin–orbit coupling a gap in r²SCAN is usually too narrow, so it needn't be nearer the real one than the gap without.", "The magnetic orders were compared without spin–orbit coupling, which is strong on Os, and can change which is lowest.", "r²SCAN can choose the wrong magnetic order, or give one to a crystal that really has none."], "caution": "The crystal's structure or ground state is in some doubt; see the notes after the results.", "structure": {"cell": {"a": 3.939, "b": 6.403, "c": 11.328}, "sites": [["Cs", "2a", 0, 0, 0], ["Sr", "4j", 0.5, 0, 0.276], ["Os", "2c", 0.5, 0.5, 0], ["O", "2d", 0.5, 0, 0.5], ["O", "8l", 0, 0.2068, 0.3691]], "relaxed_in": "r²SCAN", "starting_structure": "a calculated one from the Alexandria database"}, "values": {"mean_charges_e": {"Cs": 0.82, "Sr": 1.58, "Os": 2.27, "O": -1.25}, "charges_of_unlike_sites_e": {"O1": -1.16, "O2": -1.28}, "mean_basin_volumes_Å3": {"Cs": 29.6, "Sr": 16.6, "Os": 10.8, "O": 13.9}}, "ground_state": {"method": "r²SCAN", "program": "our DFT code", "energy_above_hull_meV_per_atom": 0, "magnetic_order": "antiferromagnetic"}, "notes_on_the_results": {"notes": ["The remaining notes are on the crystal's structure and ground state.", "Without a U, the gap in r²SCAN of a compound with moments on an open d shell can be several times too narrow."]}, "run_times": {"this_property": ["Our DFT code, r²SCAN single point with Bader charges (18 atoms, 150 k-points, spin-polarised): 28 s on 16 vCPUs (Intel Xeon)."]}}